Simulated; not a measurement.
{"formula": "HfTaV2Ge2", "space_group": "P4mm", "property": "magnetic moments under pressure", "method": {"name": "r²SCAN, from cells of slightly less and more volume with the shape and atoms relaxed, at 0 K", "program": "dft", "known_error": "In our tests of r²SCAN on three strongly magnetic metals, the net moment's fall with pressure was within 12% of the measured one in two of them, but three times too small in YFe₂, and in 29 crystals whose d ln m/d ln V was 1 or more, another meta-GGA found no magnetic order in half, and typically differed by a factor of two in the rest."}, "notes": ["The values leave out spin–orbit coupling."], "caution": "The crystal's structure or ground state is in some doubt; see the notes after the results.", "values": {"log_moment_slope_with_log_volume": 12.0, "hydrostatic_bulk_modulus_GPa": 169}, "structure": {"cell": {"a": 3.631, "c": 7.181}, "sites": [["Hf", "1a", 0, 0, 0], ["Ta", "1b", 0.5, 0.5, 0.2712], ["V", "2c", 0.5, 0, 0.632], ["Ge", "1a", 0, 0, 0.3787], ["Ge", "1b", 0.5, 0.5, 0.887]], "relaxed_in": "r²SCAN", "starting_structure": "a calculated one from the Open Quantum Materials Database"}, "ground_state": {"method": "r²SCAN", "program": "dft", "energy_above_hull_meV_per_atom": 16, "magnetic_order": "antiferromagnetic", "kind_of_order_is_decided_in_this_method": false}, "notes_on_the_results": {"notes": ["With 2% less and more volume (steps of 0.02 in ln V), and the shape and atoms relaxed, in the same magnetic order, the pressure changes by +3.53 and −3.24 GPa, which is a bulk modulus of 169 GPa. Each 1% of volume changes a by 0.35% and c by 0.31%.", "The integral of the spin density's size, which is 0.24 μB per atom, changes by −26.48% when squeezed and by +21.66% when stretched, so d ln m/d ln V is 12.03.", "The remaining notes are on the crystal's structure and ground state.", "The magnetic order is undecided, since the lowest states are too close to rank with confidence. Only some starts reach its moments, and DFT often gives such a metal moments that the real one lacks, so this one's may not be real."]}, "run_times": {"this_property": ["r²SCAN relaxation in a fixed cell, 6 runs (6 atoms, 968 k-points, spin-polarised): from 26 s (2 steps) to 51 s (4 steps) on 16 vCPUs, summing to 4.0 min."]}}